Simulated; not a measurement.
{"material": "amorphous Al₀.₅B₀.₅O₀.₃₃N₀.₇₈ on Si", "family": "amorphous insulators on silicon, germanium and other cubic channels", "design": {"channel": "Si", "host": "Al", "guest": "B", "share": 0.5, "nitrogen": 0.7}, "what": "one periodic stack of amorphous Al₀.₅B₀.₅O₀.₃₃N₀.₇₈ and Si(001), with two interfaces", "formula": "Al39B39N70O28Si88", "method": "A stack is periodic, with two abrupt interfaces on Si(001), and has no native oxide, interlayer, hydrogen or fixed charge. The insulator has just enough extra anions to take the electrons of the faces' cut bonds. The insulator was melted and quenched between the faces by the learned potential PET-MAD, with every mass set to 25 u, under restraints that keep the channel whole, its back bonds free of anions, the anions apart and the film unpolarised. Then r²SCAN relaxed it for up to about eight steps at one k-point, with the channel's inner planes held, and lined up the two sides by the potentials at their atoms. The insulator's edges are medians over 6 cells of the glass alone, which PET-MAD quenched and r²SCAN relaxed. They are from PBE0 with 1/ε∞ of exact exchange, in one snapshot of PET-MAD's zero-point and 300 K vibrations. The channel's edges are HSE06's at r²SCAN's lattice, with the valence edge raised as spin–orbit coupling raises r²SCAN's. The code is our DFT code, but for the channel's lattice and spin–orbit shift and the glass's ε∞, which are VASP's.", "check_against_measurements": {"summary": "This method failed its check, against internal photoemission from one group on 12 channels and photoemission from seven groups on silicon. Between channels, a change in the insulator's conduction edge over the channel's valence edge was 0.68 eV off (root mean square), where 0.5 was allowed and predicting no change gives 0.70. A change of insulator was 0.69 eV off for electrons, against 0.64, and 0.87 for holes, against 0.92. Without silica, both were about twice as far off as predicting no change. Against internal photoemission, the conduction edges of insulators other than silica lay 0.5 eV too low on silicon, on average, and 0.5 eV too high on germanium. Barriers for holes were 0.7 eV too high on average, and Al₂O₃'s and HfO₂'s on silicon 0.9 to 2.3 eV too high. Nine of the alloy channels weren't compared, SiGe among them. The channel's gap, which the barrier for electrons subtracts, is unchecked, as are the density, the permittivity and the bonds.", "properties": {}}, "caveats": ["The potential feels no long-range field, and it sets where the ions near the interface end up, and so the interface's dipole. Melting eight pairs again in r²SCAN moved their mean barriers by up to 0.7 eV, and the standard errors leave that out.", "A stack has a gap if r²SCAN gives it over 0.3 eV at its one k-point. The others are averaged in, and the mean is unsound if they are the majority.", "By our own rule, a cell is partly crystallised if its cations' strongest Bragg peak is over half a perfect crystal's. Glassy ones have 0.15 to 0.4 of it, and some lie between.", "The hybrid's gaps of these glasses can miss those of real films by about 2 eV either way. Silica's is 9.9 eV against a measured 8.9 (Afanas'ev and Stesmans, 2000)."], "against_photoemission": "This very pair wasn't compared. In the check's AlN on Si, the insulator's conduction edge over the channel's valence edge is 1.70 eV below one group's measured value, and the barrier for holes is 0.53 eV below what follows from that group's gap of the insulator. Nitrogen moves the valence edge, and this design may miss by another amount.", "this_stack": {"electron_barrier_ev": 2.59, "hole_barrier_ev": 1.566, "r2scan_gap_at_one_k_point_ev": 0.139}, "mean_of_all_stacks": {"electron_barrier_ev": 2.005, "hole_barrier_ev": 2.148, "percent_with_a_gap": 60.0}, "partly_crystallised": false, "strongest_bragg_peak_of_the_cations": 0.139, "mean_atom_of_the_channel_faces": {"bonds_to_insulator_anions": 1.875, "bonds_to_insulator_cations": 0.375, "bonds_along_the_face": 0.0, "share_with_under_four_bonds": 0.062}, "largest_force_left_ev_angstrom": 1.752, "quench_ps": 13.8, "structure_from_learned_potential": {"lattice_angstrom": [[10.88, 0.0, 0.0], [0.0, 10.88, 0.0], [0.0, 0.0, 32.998]], "sites_fractional": [["Si", 0.986, 0.9749, 0.4047], ["Si", 0.2654, 0.2748, 0.4159], ["Si", 0.9949, 0.4649, 0.4148], ["Si", 0.2779, 0.7875, 0.413], ["Si", 0.4909, 0.9885, 0.4151], ["Si", 0.7781, 0.2833, 0.421], ["Si", 0.4611, 0.4944, 0.4228], ["Si", 0.7707, 0.7721, 0.4167], ["Si", 0.1281, 0.3694, 0.3678], ["Si", 0.3794, 0.1309, 0.3749], ["Si", 0.1339, 0.8743, 0.3665], ["Si", 0.3748, 0.6297, 0.3731], ["Si", 0.6205, 0.3846, 0.3798], ["Si", 0.871, 0.1343, 0.3734], ["Si", 0.6307, 0.8775, 0.3719], ["Si", 0.8773, 0.6198, 0.3762], ["Si", 0.9995, 0.2469, 0.3292], ["Si", 0.2566, 0.0091, 0.3298], ["Si", 0.9991, 0.7441, 0.3307], ["Si", 0.2509, 0.5046, 0.3303], ["Si", 0.5059, 0.255, 0.3333], ["Si", 0.7515, 0.0047, 0.3305], ["Si", 0.5034, 0.7501, 0.3311], ["Si", 0.7468, 0.5007, 0.3335], ["Si", 0.125, 0.125, 0.2885], ["Si", 0.375, 0.375, 0.2885], ["Si", 0.125, 0.625, 0.2885], ["Si", 0.375, 0.875, 0.2885], ["Si", 0.625, 0.125, 0.2885], ["Si", 0.875, 0.375, 0.2885], ["Si", 0.625, 0.625, 0.2885], ["Si", 0.875, 0.875, 0.2885], ["Si", 0.0, 0.0, 0.2473], ["Si", 0.25, 0.25, 0.2473], ["Si", 0.0, 0.5, 0.2473], ["Si", 0.25, 0.75, 0.2473], ["Si", 0.5, 0.0, 0.2473], ["Si", 0.75, 0.25, 0.2473], ["Si", 0.5, 0.5, 0.2473], ["Si", 0.75, 0.75, 0.2473], ["Si", 0.125, 0.375, 0.2061], ["Si", 0.375, 0.125, 0.2061], ["Si", 0.125, 0.875, 0.2061], ["Si", 0.375, 0.625, 0.2061], ["Si", 0.625, 0.375, 0.2061], ["Si", 0.875, 0.125, 0.2061], ["Si", 0.625, 0.875, 0.2061], ["Si", 0.875, 0.625, 0.2061], ["Si", 0.0, 0.25, 0.1649], ["Si", 0.25, 0.0, 0.1649], ["Si", 0.0, 0.75, 0.1649], ["Si", 0.25, 0.5, 0.1649], ["Si", 0.5, 0.25, 0.1649], ["Si", 0.75, 0.0, 0.1649], ["Si", 0.5, 0.75, 0.1649], ["Si", 0.75, 0.5, 0.1649], ["Si", 0.125, 0.125, 0.1236], ["Si", 0.375, 0.375, 0.1236], ["Si", 0.125, 0.625, 0.1236], ["Si", 0.375, 0.875, 0.1236], ["Si", 0.625, 0.125, 0.1236], ["Si", 0.875, 0.375, 0.1236], ["Si", 0.625, 0.625, 0.1236], ["Si", 0.875, 0.875, 0.1236], ["Si", 0.0033, 0.9901, 0.0827], ["Si", 0.2581, 0.2441, 0.0843], ["Si", 0.9942, 0.5053, 0.0838], ["Si", 0.2458, 0.7552, 0.0834], ["Si", 0.4974, 0.0017, 0.0801], ["Si", 0.7438, 0.2524, 0.0835], ["Si", 0.5081, 0.4965, 0.0842], ["Si", 0.756, 0.743, 0.0788], ["Si", 0.1189, 0.367, 0.0513], ["Si", 0.3767, 0.1321, 0.0367], ["Si", 0.1219, 0.8634, 0.0369], ["Si", 0.3611, 0.6101, 0.049], ["Si", 0.6286, 0.3799, 0.0389], ["Si", 0.8653, 0.1145, 0.0481], ["Si", 0.6198, 0.8682, 0.0398], ["Si", 0.8846, 0.6153, 0.0336], ["Si", 0.0015, 0.2357, 0.0124], ["Si", 0.2118, 0.0315, 0.0033], ["Si", 0.0414, 0.704, 0.9901], ["Si", 0.2307, 0.4888, 0.0086], ["Si", 0.4627, 0.3052, 0.9982], ["Si", 0.7524, 0.9955, 0.0019], ["Si", 0.5031, 0.7088, 0.012], ["Si", 0.8015, 0.4464, 0.9944], ["Al", 0.3152, 0.2439, 0.7815], ["N", 0.0912, 0.6716, 0.509], ["N", 0.3701, 0.0366, 0.5908], ["B", 0.203, 0.2984, 0.623], ["O", 0.3962, 0.7451, 0.6896], ["N", 0.2611, 0.6994, 0.8427], ["O", 0.354, 0.2772, 0.5526], ["N", 0.1952, 0.6464, 0.5749], ["N", 0.8923, 0.7455, 0.8738], ["N", 0.8258, 0.5752, 0.7452], ["N", 0.9361, 0.0063, 0.8448], ["O", 0.6644, 0.6491, 0.5167], ["Al", 0.6923, 0.6634, 0.7605], ["B", 0.5542, 0.5617, 0.596], ["N", 0.7099, 0.0782, 0.9604], ["O", 0.5113, 0.5379, 0.6385], ["N", 0.3495, 0.3944, 0.4377], ["N", 0.5312, 0.1359, 0.8903], ["B", 0.3066, 0.3657, 0.9362], ["O", 0.6622, 0.6218, 0.5962], ["Al", 0.5372, 0.5472, 0.5163], ["Al", 0.2726, 0.7945, 0.6519], ["O", 0.6632, 0.9128, 0.8542], ["N", 0.1911, 0.7391, 0.4541], ["N", 0.719, 0.018, 0.505], ["B", 0.1134, 0.6354, 0.4642], ["Al", 0.3312, 0.8975, 0.9194], ["N", 0.4381, 0.5441, 0.8293], ["O", 0.1253, 0.907, 0.8171], ["B", 0.166, 0.5858, 0.537], ["Al", 0.5263, 0.9731, 0.8809], ["Al", 0.7458, 0.7032, 0.5595], ["N", 0.7472, 0.2206, 0.4679], ["N", 0.0026, 0.3726, 0.887], ["Al", 0.9019, 0.2755, 0.4911], ["Al", 0.6092, 0.8083, 0.8151], ["B", 0.6151, 0.9587, 0.4873], ["N", 0.9904, 0.1346, 0.512], ["B", 0.4692, 0.099, 0.7259], ["Al", 0.141, 0.2895, 0.8544], ["N", 0.1341, 0.6911, 0.6597], ["Al", 0.3351, 0.4347, 0.8558], ["B", 0.974, 0.7388, 0.5229], ["N", 0.032, 0.2587, 0.8113], ["B", 0.017, 0.9533, 0.8115], ["Al", 0.8692, 0.0017, 0.5329], ["Al", 0.1572, 0.2181, 0.7004], ["N", 0.1773, 0.2668, 0.7522], ["N", 0.287, 0.0453, 0.503], ["N", 0.3092, 0.2704, 0.8372], ["N", 0.3826, 0.8857, 0.4345], ["N", 0.9253, 0.513, 0.8108], ["O", 0.4648, 0.7693, 0.8368], ["B", 0.9146, 0.8832, 0.9487], ["B", 0.3886, 0.6674, 0.8351], ["B", 0.9786, 0.0361, 0.8852], ["N", 0.2759, 0.2244, 0.656], ["Al", 0.3717, 0.1606, 0.8759], ["N", 0.7901, 0.2416, 0.8151], ["O", 0.2722, 0.76, 0.9322], ["B", 0.1268, 0.9751, 0.6847], ["N", 0.892, 0.8709, 0.4316], ["N", 0.8174, 0.1383, 0.6537], ["N", 0.4033, 0.1067, 0.7658], ["N", 0.8835, 0.0851, 0.584], ["O", 0.7766, 0.4891, 0.8693], ["B", 0.0471, 0.7494, 0.6841], ["N", 0.3448, 0.979, 0.8694], ["N", 0.4776, 0.5128, 0.5653], ["O", 0.8052, 0.2052, 0.9125], ["O", 0.0309, 0.3152, 0.6798], ["Al", 0.2224, 0.614, 0.9289], ["B", 0.6517, 0.9266, 0.5861], ["N", 0.1712, 0.2482, 0.4563], ["N", 0.2314, 0.9551, 0.662], ["N", 0.101, 0.1385, 0.9871], ["Al", 0.6199, 0.1991, 0.93], ["O", 0.0747, 0.1068, 0.8942], ["N", 0.5437, 0.3286, 0.9542], ["N", 0.5141, 0.5778, 0.463], ["B", 0.0685, 0.4842, 0.8779], ["N", 0.5055, 0.8667, 0.9251], ["B", 0.4379, 0.3328, 0.718], ["N", 0.5778, 0.0443, 0.4552], ["Al", 0.8406, 0.624, 0.8389], ["N", 0.647, 0.8362, 0.7603], ["O", 0.5453, 0.8542, 0.4952], ["B", 0.7893, 0.0833, 0.6125], ["O", 0.5969, 0.5255, 0.8989], ["Al", 0.4671, 0.5993, 0.6921], ["N", 0.5317, 0.6242, 0.7436], ["B", 0.278, 0.7473, 0.5678], ["B", 0.9857, 0.715, 0.9022], ["Al", 0.4688, 0.8121, 0.7351], ["N", 0.9893, 0.7742, 0.943], ["N", 0.4304, 0.4358, 0.6927], ["N", 0.4599, 0.2108, 0.7018], ["N", 0.0803, 0.617, 0.8909], ["N", 0.3393, 0.8051, 0.6011], ["N", 0.7818, 0.4721, 0.9427], ["Al", 0.1692, 0.1386, 0.9367], ["B", 0.6984, 0.3165, 0.8054], ["N", 0.9236, 0.7337, 0.7013], ["B", 0.8049, 0.0893, 0.9315], ["N", 0.221, 0.4767, 0.5242], ["B", 0.8907, 0.609, 0.7088], ["Al", 0.3709, 0.9047, 0.4913], ["N", 0.5231, 0.6517, 0.9637], ["N", 0.3548, 0.8691, 0.7757], ["B", 0.3791, 0.9864, 0.77], ["Al", 0.8915, 0.344, 0.9287], ["Al", 0.9865, 0.1733, 0.6491], ["B", 0.0659, 0.3096, 0.7695], ["Al", 0.2456, 0.0765, 0.6247], ["Al", 0.1386, 0.1055, 0.4835], ["N", 0.7694, 0.9851, 0.7149], ["N", 0.6194, 0.4074, 0.8035], ["N", 0.1705, 0.478, 0.8493], ["Al", 0.909, 0.3649, 0.8342], ["N", 0.5288, 0.9805, 0.7196], ["Al", 0.9942, 0.1999, 0.5633], ["B", 0.6495, 0.94, 0.7314], ["B", 0.7846, 0.0665, 0.6843], ["O", 0.9856, 0.5014, 0.6004], ["N", 0.3377, 0.4797, 0.9131], ["O", 0.7474, 0.8621, 0.5694], ["N", 0.2951, 0.787, 0.5242], ["N", 0.0563, 0.0841, 0.6909], ["Al", 0.6162, 0.7154, 0.4694], ["N", 0.9524, 0.8627, 0.5086], ["O", 0.2578, 0.0045, 0.9541], ["Al", 0.281, 0.867, 0.8281], ["Al", 0.3497, 0.1258, 0.5452], ["O", 0.9004, 0.676, 0.5479], ["Al", 0.3224, 0.4266, 0.5667], ["B", 0.6874, 0.109, 0.474], ["O", 0.8604, 0.8969, 0.9854], ["B", 0.2023, 0.7519, 0.4981], ["N", 0.9792, 0.3944, 0.7483], ["O", 0.0755, 0.8707, 0.7052], ["N", 0.228, 0.4222, 0.616], ["B", 0.9816, 0.4072, 0.7041], ["B", 0.4703, 0.4219, 0.6517], ["O", 0.4765, 0.3097, 0.6342], ["B", 0.721, 0.4997, 0.907], ["N", 0.0953, 0.5186, 0.4494], ["B", 0.4141, 0.9129, 0.5917], ["B", 0.4062, 0.2384, 0.6612], ["B", 0.5188, 0.7577, 0.9409], ["N", 0.8876, 0.9848, 0.9172], ["B", 0.9638, 0.8968, 0.4674], ["Al", 0.4924, 0.4882, 0.939], ["O", 0.5358, 0.8833, 0.5825], ["Al", 0.612, 0.5299, 0.8426], ["N", 0.1458, 0.5874, 0.9787], ["N", 0.3302, 0.3914, 0.9816], ["B", 0.9076, 0.495, 0.7685], ["O", 0.6763, 0.0273, 0.6101], ["B", 0.1722, 0.6128, 0.8537], ["Al", 0.9217, 0.8981, 0.7241], ["Al", 0.9127, 0.1342, 0.8039], ["N", 0.1102, 0.2025, 0.6078], ["N", 0.9232, 0.3513, 0.5435], ["N", 0.6899, 0.6634, 0.8188], ["N", 0.9133, 0.3327, 0.9838], ["N", 0.2672, 0.2549, 0.9165], ["Al", 0.4935, 0.4916, 0.7766], ["O", 0.0542, 0.9868, 0.452], ["O", 0.4185, 0.356, 0.7595], ["Al", 0.2107, 0.4082, 0.4743], ["N", 0.899, 0.3678, 0.4405], ["Al", 0.8205, 0.8951, 0.8681], ["Al", 0.1309, 0.5657, 0.619], ["O", 0.9419, 0.5125, 0.6862], ["O", 0.9529, 0.9842, 0.7753], ["B", 0.9529, 0.438, 0.5699]]}, "structure_after_r2scan": {"lattice_angstrom": [[10.88, 0.0, 0.0], [0.0, 10.88, 0.0], [0.0, 0.0, 32.998]], "sites_fractional": [["Si", 0.9815, 0.9748, 0.4044], ["Si", 0.2626, 0.2763, 0.416], ["Si", 0.9943, 0.468, 0.4142], ["Si", 0.2723, 0.7886, 0.4126], ["Si", 0.4898, 0.9892, 0.4144], ["Si", 0.7767, 0.2835, 0.4193], ["Si", 0.4597, 0.4968, 0.4229], ["Si", 0.7682, 0.7702, 0.4163], ["Si", 0.1259, 0.3719, 0.3665], ["Si", 0.3767, 0.1327, 0.3737], ["Si", 0.1308, 0.8766, 0.3663], ["Si", 0.3715, 0.6307, 0.3732], ["Si", 0.6185, 0.3858, 0.379], ["Si", 0.8695, 0.1342, 0.3728], ["Si", 0.6296, 0.8766, 0.3708], ["Si", 0.8759, 0.6213, 0.3747], ["Si", 0.9989, 0.2463, 0.329], ["Si", 0.2555, 0.0083, 0.3295], ["Si", 0.999, 0.7445, 0.3304], ["Si", 0.2516, 0.5044, 0.3299], ["Si", 0.505, 0.256, 0.3328], ["Si", 0.7509, 0.0039, 0.3302], ["Si", 0.5014, 0.7494, 0.331], ["Si", 0.7465, 0.5003, 0.3328], ["Si", 0.125, 0.125, 0.2885], ["Si", 0.375, 0.375, 0.2885], ["Si", 0.125, 0.625, 0.2885], ["Si", 0.375, 0.875, 0.2885], ["Si", 0.625, 0.125, 0.2885], ["Si", 0.875, 0.375, 0.2885], ["Si", 0.625, 0.625, 0.2885], ["Si", 0.875, 0.875, 0.2885], ["Si", 0.0, 0.0, 0.2473], ["Si", 0.25, 0.25, 0.2473], ["Si", 0.0, 0.5, 0.2473], ["Si", 0.25, 0.75, 0.2473], ["Si", 0.5, 0.0, 0.2473], ["Si", 0.75, 0.25, 0.2473], ["Si", 0.5, 0.5, 0.2473], ["Si", 0.75, 0.75, 0.2473], ["Si", 0.125, 0.375, 0.2061], ["Si", 0.375, 0.125, 0.2061], ["Si", 0.125, 0.875, 0.2061], ["Si", 0.375, 0.625, 0.2061], ["Si", 0.625, 0.375, 0.2061], ["Si", 0.875, 0.125, 0.2061], ["Si", 0.625, 0.875, 0.2061], ["Si", 0.875, 0.625, 0.2061], ["Si", 0.0, 0.25, 0.1649], ["Si", 0.25, 0.0, 0.1649], ["Si", 0.0, 0.75, 0.1649], ["Si", 0.25, 0.5, 0.1649], ["Si", 0.5, 0.25, 0.1649], ["Si", 0.75, 0.0, 0.1649], ["Si", 0.5, 0.75, 0.1649], ["Si", 0.75, 0.5, 0.1649], ["Si", 0.125, 0.125, 0.1236], ["Si", 0.375, 0.375, 0.1236], ["Si", 0.125, 0.625, 0.1236], ["Si", 0.375, 0.875, 0.1236], ["Si", 0.625, 0.125, 0.1236], ["Si", 0.875, 0.375, 0.1236], ["Si", 0.625, 0.625, 0.1236], ["Si", 0.875, 0.875, 0.1236], ["Si", 0.0016, 0.9903, 0.0818], ["Si", 0.2569, 0.2456, 0.0835], ["Si", 0.996, 0.5036, 0.0827], ["Si", 0.2454, 0.7557, 0.083], ["Si", 0.4964, 0.0028, 0.0796], ["Si", 0.7439, 0.2519, 0.0829], ["Si", 0.5094, 0.4958, 0.0834], ["Si", 0.7554, 0.7428, 0.0779], ["Si", 0.1197, 0.3666, 0.0485], ["Si", 0.3741, 0.1322, 0.035], ["Si", 0.1196, 0.8617, 0.0354], ["Si", 0.3605, 0.6105, 0.0484], ["Si", 0.6302, 0.3788, 0.0371], ["Si", 0.8656, 0.1157, 0.0462], ["Si", 0.6208, 0.8725, 0.0381], ["Si", 0.885, 0.6146, 0.0318], ["Si", 0.0008, 0.2352, 0.0094], ["Si", 0.209, 0.0286, 0.0015], ["Si", 0.04, 0.7043, 0.9875], ["Si", 0.2319, 0.4924, 0.0064], ["Si", 0.4634, 0.3052, 0.9962], ["Si", 0.7546, 0.998, 0.9987], ["Si", 0.5022, 0.7111, 0.0108], ["Si", 0.8034, 0.4468, 0.9916], ["Al", 0.3018, 0.2356, 0.7816], ["N", 0.085, 0.6725, 0.5095], ["N", 0.3661, 0.0382, 0.5846], ["B", 0.2059, 0.293, 0.624], ["O", 0.4099, 0.7511, 0.6896], ["N", 0.26, 0.7129, 0.8376], ["O", 0.3548, 0.2792, 0.5427], ["N", 0.1979, 0.6474, 0.5744], ["N", 0.8886, 0.7419, 0.8701], ["N", 0.8356, 0.5769, 0.7392], ["N", 0.9448, 0.0004, 0.8412], ["O", 0.6593, 0.6548, 0.5186], ["Al", 0.6967, 0.6543, 0.7567], ["B", 0.5342, 0.5644, 0.5979], ["N", 0.7156, 0.0825, 0.9567], ["O", 0.4722, 0.5409, 0.6366], ["N", 0.3454, 0.397, 0.4358], ["N", 0.5384, 0.1408, 0.8861], ["B", 0.3075, 0.3634, 0.9344], ["O", 0.6425, 0.6281, 0.599], ["Al", 0.5306, 0.5562, 0.5167], ["Al", 0.2895, 0.7965, 0.6511], ["O", 0.6628, 0.9136, 0.8487], ["N", 0.1842, 0.7445, 0.4541], ["N", 0.7125, 0.0233, 0.5058], ["B", 0.1085, 0.6402, 0.4646], ["Al", 0.337, 0.8958, 0.9178], ["N", 0.4291, 0.543, 0.8279], ["O", 0.1469, 0.9309, 0.8094], ["B", 0.1622, 0.5871, 0.5375], ["Al", 0.5322, 0.976, 0.8791], ["Al", 0.7369, 0.7054, 0.5631], ["N", 0.7471, 0.2209, 0.4657], ["N", 0.0079, 0.3759, 0.8824], ["Al", 0.899, 0.2767, 0.49], ["Al", 0.5889, 0.8061, 0.8112], ["B", 0.6111, 0.9624, 0.4868], ["N", 0.9838, 0.1342, 0.5113], ["B", 0.4741, 0.1305, 0.7317], ["Al", 0.124, 0.2617, 0.8546], ["N", 0.1589, 0.6871, 0.6603], ["Al", 0.3189, 0.4337, 0.8521], ["B", 0.9658, 0.7391, 0.5241], ["N", 0.0219, 0.2531, 0.8092], ["B", 0.032, 0.9635, 0.8064], ["Al", 0.863, 0.0006, 0.5348], ["Al", 0.1416, 0.197, 0.6983], ["N", 0.1639, 0.2412, 0.7501], ["N", 0.2834, 0.0465, 0.4973], ["N", 0.2912, 0.2665, 0.8376], ["N", 0.3811, 0.8855, 0.4319], ["N", 0.9135, 0.5071, 0.8066], ["O", 0.4724, 0.7549, 0.847], ["B", 0.9163, 0.8849, 0.9452], ["B", 0.3859, 0.6682, 0.8369], ["B", 0.9814, 0.0363, 0.8815], ["N", 0.267, 0.2145, 0.6561], ["Al", 0.3746, 0.1623, 0.8752], ["N", 0.7815, 0.2363, 0.8139], ["O", 0.2817, 0.7544, 0.9271], ["B", 0.1371, 0.9621, 0.682], ["N", 0.8883, 0.8697, 0.4305], ["N", 0.8047, 0.1453, 0.6537], ["N", 0.4111, 0.1148, 0.7703], ["N", 0.8865, 0.0932, 0.5871], ["O", 0.7706, 0.4847, 0.8667], ["B", 0.0739, 0.7459, 0.6858], ["N", 0.3516, 0.9835, 0.869], ["N", 0.4712, 0.5128, 0.5639], ["O", 0.8176, 0.2078, 0.9087], ["O", 0.0231, 0.2997, 0.6775], ["Al", 0.22, 0.6125, 0.9255], ["B", 0.6502, 0.9362, 0.5831], ["N", 0.1622, 0.2518, 0.4545], ["N", 0.2389, 0.9555, 0.6577], ["N", 0.098, 0.1341, 0.9842], ["Al", 0.6197, 0.2008, 0.9279], ["O", 0.077, 0.1154, 0.8894], ["N", 0.5427, 0.3294, 0.9517], ["N", 0.5154, 0.5796, 0.4626], ["B", 0.0709, 0.4889, 0.8709], ["N", 0.5127, 0.8735, 0.925], ["B", 0.3981, 0.3495, 0.7172], ["N", 0.5767, 0.0471, 0.4537], ["Al", 0.8315, 0.62, 0.8354], ["N", 0.6512, 0.8226, 0.7525], ["O", 0.5428, 0.8558, 0.4922], ["B", 0.7814, 0.0928, 0.6128], ["O", 0.5925, 0.5242, 0.8978], ["Al", 0.4508, 0.59, 0.69], ["N", 0.5303, 0.6071, 0.7403], ["B", 0.2799, 0.7484, 0.5669], ["B", 0.9833, 0.7138, 0.8988], ["Al", 0.4844, 0.7813, 0.7373], ["N", 0.9887, 0.7746, 0.9395], ["N", 0.3696, 0.4439, 0.6901], ["N", 0.4445, 0.2285, 0.7044], ["N", 0.0804, 0.6203, 0.8873], ["N", 0.3462, 0.8071, 0.5987], ["N", 0.7841, 0.4746, 0.9398], ["Al", 0.172, 0.1341, 0.9351], ["B", 0.684, 0.307, 0.8064], ["N", 0.9456, 0.7387, 0.6976], ["B", 0.8117, 0.0941, 0.928], ["N", 0.2143, 0.4778, 0.5239], ["B", 0.9102, 0.6132, 0.7051], ["Al", 0.3654, 0.9032, 0.4893], ["N", 0.5212, 0.6548, 0.9623], ["N", 0.4232, 0.8751, 0.7831], ["B", 0.4552, 0.9923, 0.7659], ["Al", 0.8969, 0.3491, 0.9254], ["Al", 0.9763, 0.1573, 0.6416], ["B", 0.0582, 0.2984, 0.7672], ["Al", 0.2466, 0.0762, 0.6206], ["Al", 0.1317, 0.1074, 0.4823], ["N", 0.7765, 0.9832, 0.7131], ["N", 0.6046, 0.3977, 0.8036], ["N", 0.1665, 0.495, 0.8407], ["Al", 0.9006, 0.3622, 0.8319], ["N", 0.5458, 0.0118, 0.7315], ["Al", 0.994, 0.2055, 0.5615], ["B", 0.6603, 0.9407, 0.7321], ["B", 0.7811, 0.0706, 0.6844], ["O", 0.0073, 0.495, 0.5987], ["N", 0.3288, 0.4758, 0.9095], ["O", 0.7496, 0.869, 0.5694], ["N", 0.293, 0.7872, 0.5229], ["N", 0.0405, 0.0555, 0.6843], ["Al", 0.6181, 0.7167, 0.4702], ["N", 0.945, 0.8623, 0.5082], ["O", 0.2544, 0.9971, 0.9523], ["Al", 0.2975, 0.8807, 0.8254], ["Al", 0.3474, 0.1273, 0.5392], ["O", 0.8924, 0.6777, 0.5497], ["Al", 0.3253, 0.4221, 0.5625], ["B", 0.6846, 0.112, 0.4737], ["O", 0.86, 0.899, 0.9815], ["B", 0.1957, 0.7534, 0.4983], ["N", 0.9795, 0.3881, 0.7451], ["O", 0.1097, 0.8628, 0.7089], ["N", 0.258, 0.4171, 0.618], ["B", 0.9874, 0.4011, 0.7012], ["B", 0.3895, 0.428, 0.6444], ["O", 0.4592, 0.3087, 0.6359], ["B", 0.7169, 0.4976, 0.9051], ["N", 0.0954, 0.5247, 0.4475], ["B", 0.4149, 0.9168, 0.5874], ["B", 0.3978, 0.2406, 0.6627], ["B", 0.5222, 0.7624, 0.9398], ["N", 0.8929, 0.9875, 0.9136], ["B", 0.9578, 0.8974, 0.4674], ["Al", 0.484, 0.4892, 0.938], ["O", 0.5366, 0.8915, 0.5765], ["Al", 0.6021, 0.5286, 0.8414], ["N", 0.1456, 0.5886, 0.9756], ["N", 0.3378, 0.4007, 0.979], ["B", 0.9077, 0.4911, 0.7642], ["O", 0.6687, 0.0409, 0.6056], ["B", 0.1714, 0.6252, 0.8485], ["Al", 0.9458, 0.9148, 0.7172], ["Al", 0.904, 0.1302, 0.8018], ["N", 0.1132, 0.2083, 0.6044], ["N", 0.9252, 0.3563, 0.5412], ["N", 0.681, 0.6593, 0.8141], ["N", 0.9153, 0.3342, 0.9806], ["N", 0.2775, 0.2465, 0.9184], ["Al", 0.4833, 0.4857, 0.7767], ["O", 0.0465, 0.9891, 0.4513], ["O", 0.3838, 0.3693, 0.7593], ["Al", 0.2049, 0.4106, 0.474], ["N", 0.8977, 0.3687, 0.4377], ["Al", 0.8195, 0.8922, 0.8636], ["Al", 0.1462, 0.5658, 0.6202], ["O", 0.9664, 0.5132, 0.6838], ["O", 0.9616, 0.9923, 0.7712], ["B", 0.9634, 0.4383, 0.5684]]}, "definitions": "The barrier for holes is the channel's valence edge less the insulator's, and that for electrons is the insulator's conduction edge less the channel's. By our own rule, the glass's valence edge passes over one filled level for every 20 anions, which in oxides usually puts it 0.2 to 0.7 eV under the highest, and with nitrogen can put it further. Its conduction edge passes over up to as many empty levels that are spread over fewer than ten atoms.", "run_times": ["r²SCAN and HSE06 on the channel's crystal in our DFT code (8 atoms): 26 s on 16 vCPUs (Intel Xeon).", "melt, quench and vibrations of the glass with PET-MAD, 6 runs (139 atoms): 1,760 to 4,435 s each on 4 vCPUs (AMD EPYC, Intel Xeon).", "r²SCAN relaxation of the glass in our DFT code, 6 runs (139 atoms): 171 to 433 s each on 16 vCPUs (AMD EPYC, Intel Xeon).", "levels of the glass in our DFT code, once with HSE06 and twice with dielectric-dependent PBE0, 6 runs (139 atoms): 123 to 656 s each on 16 vCPUs (AMD EPYC, Intel Xeon).", "melt and quench of the insulator on the channel with PET-MAD, 10 runs (264 atoms): 1,373 to 1,702 s each on 16 vCPUs (AMD EPYC, Intel Xeon).", "r²SCAN relaxation of the stack in our DFT code, 10 runs (264 atoms): 94 to 337 s each on 16 vCPUs (AMD EPYC, Intel Xeon)."]}